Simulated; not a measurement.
{"formula": "Li4MnW3O12", "space_group": "P2", "property": "band gap", "method": {"name": "HSE06, without phonons or spin–orbit coupling, but for the values that name the coupling", "program": "dft", "known_error": "In our tests on 44 magnetic insulators of 3d metals, HSE06 missed the measured gap, mostly an edge of absorption, by 0.7 eV on average, and was usually too wide."}, "notes": ["Whether the gap is direct is judged in the zone of the magnetic cell, which is twice as large as the crystal's primitive cell and folds its bands.", "Excitations within a partly filled d shell can absorb light far below this gap.", "That is with the moments along c, and is only an estimate, since a magnet's band edges may be other states in the two methods.", "The remaining notes are on the crystal's structure and ground state.", "r²SCAN+U can choose the wrong magnetic order, or give one to a crystal that really has none."], "structure": {"cell": {"a": 4.951, "b": 8.89, "c": 5.018, "beta": 91.17}, "sites": [["Li", "1a", 0, 0, 0], ["Li", "1b", 0, 0.3441, 0.5], ["Li", "1c", 0.5, 0.8725, 0], ["Li", "1d", 0.5, 0.5129, 0.5], ["Mn", "1a", 0, 0.5989, 0], ["W", "1b", 0, 0.7715, 0.5], ["W", "1c", 0.5, 0.311, 0], ["W", "1d", 0.5, 0.0872, 0.5], ["O", "2e", 0.191, 0.8121, 0.8097], ["O", "2e", 0.2262, 0.6376, 0.3495], ["O", "2e", 0.2605, 0.9577, 0.3465], ["O", "2e", 0.2679, 0.4398, 0.8345], ["O", "2e", 0.2942, 0.2705, 0.3073], ["O", "2e", 0.2972, 0.1309, 0.8057]], "relaxed_in": "r²SCAN+U (U = 1.7 eV on Mn and 3 eV on W)", "starting_structure": "a calculated one from the Materials Project"}, "values": {"band_gap_eV": 2.8, "gap_type": "indirect", "least_direct_gap_eV": 2.97, "band_gap_with_spin_orbit_eV": 2.77, "sizes_of_the_largest_moments_within_atomic_spheres_μB": {"Mn": 4.15}}, "ground_state": {"method": "r²SCAN+U", "program": "dft", "energy_above_hull_meV_per_atom": 60, "band_gap_eV": 2.0, "band_gap_with_spin_orbit_eV": 1.97, "magnetic_order": "antiferromagnetic"}, "notes_on_the_results": {"notes": ["The gap with spin–orbit coupling is HSE06's, less the 0.03 eV that the coupling takes from the gap in r²SCAN+U on this structure."]}, "run_times": {"this_property": ["HSE06 single point with band energies (40 atoms, 20 k-points, bands at 7 k-points, spin-polarised): 2.1 min on 16 vCPUs (AMD EPYC)."]}}